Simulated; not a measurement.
{"formula": "Sr2CuSi3", "space_group": "Fmmm", "property": "optical response and colour of a metal", "method": {"name": "r²SCAN", "program": "dft", "known_error": "In our tests on 21 metals, its reflectance near 633 nm missed the measured one by 4 percentage points in the median, but by 19 to 28 in copper, TiN and AuAl₂, and in an earlier test by 38 in VN."}, "notes": ["The spectrum is that of independent particles, without local fields or spin–orbit coupling. The free electrons' damping isn't calculated, but taken as 0.1 eV. The transitions between bands are smeared by 0.1 eV, and their lifetimes, which would smooth peaks and dips, are left out.", "A reflectance is a flat surface's at normal incidence, and the colour is that of its mirror reflection in daylight. They and ε are means over polarisations. The film is free-standing and has that mean ε, and the sunlight is AM1.5G. The sphere is far smaller than the wavelength, and a value for a range is a mean over photon energy.", "The lowest plasmon is taken as the first energy at which ε₁ rises through zero with an ε₂ under 2, or under 5 if that zero is sharp. The strongest peak of energy loss can lie far higher. Over 8 eV ε₁ often grazes zero, so the plasmon can be many eV wide, and another zero could have counted. Its energy hasn't been tested against measurement."], "values": {"unscreened_plasma_energy_of_free_electrons_eV": 1.71, "least_unscreened_plasma_energy_over_polarisations_eV": 1.28, "polarisation_of_plasmon_and_onset": "along a", "lowest_plasmon_eV": 13.12, "interband_onset_eV": null, "reflectance_percent": {"450 nm": 43, "550 nm": 38, "633 nm": 37, "650 nm": 37}, "permittivity_at_633_nm": {"ε1": 9.0, "ε2": 12}, "interband_ε2": {"0.5 eV": 12, "0.75 eV": 16, "1 eV": 17, "1.25 eV": 8.6, "1.5 eV": 9.4, "2 eV": 11, "3 eV": 13, "5 eV": 7.5}, "colour_CIELAB": {"L*": 68, "a*": -1, "b*": -5, "C*": 6}, "sunlight_absorbed_by_an_opaque_piece_percent": 60, "daylight_through_a_10_nm_film_percent": 34, "width_of_hyperbolic_range_eV": 0.0, "absorption_of_a_small_sphere_in_water_um2_per_um3": {"400 to 700 nm": 10, "700 to 1350 nm": 6.0}, "mean_interband_ε2_from_800_to_2500_nm": 13}, "structure": {"cell": {"a": 8.196, "b": 9.328, "c": 14.19}, "sites": [["Sr", "8f", 0.25, 0.25, 0.25], ["Sr", "8h", 0, 0.2454, 0], ["Cu", "8i", 0, 0, 0.3335], ["Si", "8i", 0, 0, 0.1678], ["Si", "16n", 0.2467, 0, 0.4162]], "relaxed_in": "r²SCAN", "starting_structure": "a calculated one from the Open Quantum Materials Database"}, "ground_state": {"method": "r²SCAN", "program": "dft", "energy_above_hull_meV_per_atom": 0, "magnetic_order": "none"}, "notes_on_the_results": {"notes": ["The free electrons' plasma energy is 1.71 eV (2.0 along a, 1.3 along b and 1.8 along c). The plasmon is given for light polarised along a, where the crystal conducts best. That polarisation's ε₁ first rises through zero at 0.39 eV, but with an ε₂ of 14 that is too damped to count as a plasmon. The lowest zero that is sharp, or has little loss, is the plasmon at 13.12 eV.", "Up to 8 eV, the mean ε₂ of the transitions between bands has local peaks of 22 at 0.9 eV, 15 at 2.6 eV and 15 at 3.4 eV. For light polarised along a, the ε₂ of the transitions between bands is already over 1 at 0.3 eV, the lowest energy that is looked at, so no onset is given. A clear window, in which it stays under 1 just above the plasmon, is looked for only where the plasmon lies under 5 eV.", "At 633 nm, by axis, ε is 11 + 14i along a, 5.6 + 3.8i along b and 10 + 17i along c. Depending on the polarisation, it reflects 43% along a, 22% along b and 45% along c, a contrast of 23 points.", "Between 0.5 and 5 eV, a small sphere of it in water absorbs with its most prominent peak at 1.13 eV, where its cross-section for each volume is 7.2 μm² per μm³ and ε is 1.3 + 10i for the polarisation that absorbs most. By 5 eV that cross-section has risen further, to 62. The sphere's plasmon needs ε₁ near −3.5 and a small ε₂.", "From 3.43 eV to 5.88 eV, ε₁ is negative for one polarisation and positive for another, and that is the widest of several such stretches. But to count as hyperbolic it has to be larger in size than ε₂ in both, and no such range is 0.05 eV wide. Within that stretch it comes nearest at 4.54 eV, where ε is −2.9 + 9.7i along a, 3.7 + 7.9i along b and −4.2 + 9.1i along c."]}, "run_times": {"this_property": ["r²SCAN single point with independent-particle optics (12 atoms, 243 k-points, 97 empty bands, k·p interpolation between the k-points): 37 min on 4 vCPUs (AMD EPYC)."]}}